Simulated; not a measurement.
{"step": "Ti(CH3)Cl3* + SiI3* → Ti(CH3)Cl2* + SiClI3*", "face": "C54-TiSi₂(131)", "about": "Part of a network of reactions for the thermal atomic layer deposition of TiSi2 on itself. The slab was cut from the crystal at rev-vdW-DF2's lattice (a = 4.805, b = 8.267, c = 8.541 Å), and is 7.5 Å thick, with its lowest 50% of atoms held and Si and Ti outermost. In rev-vdW-DF2 its surface energy is 10% above that of the lowest face that was tried, (111), at chemical potentials midway between those of the film's equilibria with its two neighbouring solids. In rev-vdW-DF2's tests of this slab with Cl, CO and an adatom, a finer k-mesh than the energies' moved an energy of adsorption by up to 0.01 eV (0.8%), a wider cell (where the site was the same) by 0.008 eV (0.5%), and more held layers by 0.01 eV (0.7%), where the percentages are of those energies' mean size. By rev-vdW-DF2's static energies this ending would take up more Si even at the film's Si-poor limit, so a lone fragment here binds to a face that would probably be partly covered. The film is taken to be this form of the crystal, though it may grow in another, or be amorphous.", "method": "Plane-wave PAW DFT in our DFT code. rev-vdW-DF2 made the structures and vibrations, from starts that learned potentials proposed, and r²SCAN+rVV10, optB88-vdW and RPBE are single points on those structures. optB88-vdW is close kin to rev-vdW-DF2, so their agreement shows little, and RPBE has no dispersion, so it binds large fragments too weakly. A star marks what is adsorbed. Each fragment is alone in its cell on a clean face, where a film that grows is crowded and rough. Energies are electronic, with no zero-point energy unless they say so. The slab is Ti24Si48, with its lowest 36 atoms held, in a cell of 1.11 nm² by 25 Å, with a dipole correction. Its k-mesh is 2×2 shifted for structures and 3×3 shifted for energies, which are extrapolated from a Gaussian smearing of 0.2 eV. Each energy had a search for lower electronic states. rev-vdW-DF2's also tested for a magnet, and the other methods have spin only where it found one. Wavenumbers are with the slab held still, so by the reduced mass the stretch of a bond to one of its atoms is too low, by up to about half where that atom is much the lighter. Reactants and products are each at their lowest found, and apart, from runs that aren't among those timed here. For a metal complex that any cycle doses, a whole silane, H2, O2, O3 and N2O, that is only among the forms in which it lands from the gas. Atoms count as bonded within 1.22 times the sum of their covalent radii plus 0.1 Å, and hollows of different stacking aren't told apart.", "search": "The learned potential PET-MAD began 36 scans and 80 guesses with the bonds half made, and refined the lowest, which it also tried at 24 other places. Another learned potential climbed from 32 copies of the lowest tops. DFT tried 2 of the lowest paths, and a lower one may exist. Moves between sites and conformers are taken to be faster than the step. One calculator jumped between all these structures, which is the likely cause of any warning on its trajectory's energy.", "known_errors": ["Against 15 barriers of small molecules on Ru, Rh, Ir and NiAl, derived from measurements (three are those of functionals that match molecular beams, one of them RPBE), the mean absolute error was 0.41 eV (46% of the mean size) in rev-vdW-DF2, 0.50 (55%) in r²SCAN+rVV10, 0.35 (39%) in optB88-vdW and 0.16 (18%) in RPBE. On average rev-vdW-DF2 put the 7 from the gas 0.56 eV (77%) too low, the 5 splittings on the surface 0.29 eV (31%) too low and the 3 recombinations 0.28 eV (22%) too high. In rev-vdW-DF2, 29 differences between them of over 0.2 eV (0.87 on average) were 58% off, and 86% had the right sign. So rev-vdW-DF2 missed our pass mark (0.2 eV and 25%, with differences under 50% off and 85% right in sign). RPBE met it. Trends between faces are barely tested. No measured case had a halogen, a precursor or a large ligand, or was on Mo or a silicide.", "In all 26 whole reactions that were checked against tabulated enthalpies (of metal halides, carbonyls and RuO₄), all four methods put the way from the gaseous precursor to the film too far uphill, by a mean 1.6 to 1.9 eV a molecule (47% to 57% of the mean size). Their spread doesn't show this error, and how it's shared among the steps is unknown.", "A random 162 steps were searched again on PET-MAD alone, about three times as hard and from another seed. In rev-vdW-DF2 its top was over 0.1 eV lower (about 14% of a typical barrier) in 24, and that much higher in 11. Only 10 of the lower ones were converged saddles that lead to the products, and those were at most 0.5 eV lower.", "As a test of the program alone, VASP made r²SCAN+rVV10 single points on the same structures for 1099 steps of smaller fragments without spin. Its barriers differed from our DFT code's by a mean 0.004 eV (0.6% of their mean size), and by at most 0.03."], "outcome": "On the lowest proposed path DFT found no saddle, and its start relaxed straight to the products. The top is no stationary point: DFT relaxed it with its reacting coordinates held where PET-MAD's path was highest, and with springs on any other bond within the adsorbate that was about to part.", "top_above_the_reactants_eV": {"r²SCAN+rVV10": 2.05, "optB88-vdW": 1.8, "RPBE": 1.96}, "rates": {"about": "By transition-state theory, at kT/h over the highest in free energy of the top and the two sides, with no tunnelling, diffusion or count of equivalent paths. Where two fragments meet, a constant is per site, and is to be multiplied by both coverages. The adsorbate's atoms vibrate harmonically on a rigid slab, with imaginary modes and those under 50 cm⁻¹ raised to that, which understates the entropy of what is loosely bound.", "°C": [200, 300, 400], "forward": {"rev-vdW-DF2_zero_point_change_to_the_top_eV": -0.04, "rev-vdW-DF2_prefactor_over_the_top_at_300_°C_per_s": "7.4e+12", "log10_rate_constant_per_s": {"rev-vdW-DF2": [-7.0, -3.5, -1.0], "r²SCAN+rVV10": [-8.6, -4.8, -2.2], "optB88-vdW": [-6.0, -2.7, -0.3], "RPBE": [-7.7, -4.1, -1.5], "range_without_RPBE": [2.6, 2.1]}}}, "in_rev-vdW-DF2": {"apart": {"Ti(CH3)Cl3*": "Ti to 3 Si and 2 Ti; C to 1 Ti; Cl to 1 Ti; Cl to 2 Ti", "SiI3*": "I to 1 Ti (×2); Si to 1 Si and 2 Ti", "Ti(CH3)Cl2*": "Ti to 3 Si and 2 Ti; Cl to 1 Ti (×2)"}, "along_the_path": {"top": {"eV_against_the_top_on_the_structures_mesh": 0.0, "parting_Ti1–Cl8_Å": 2.96, "forming_Cl8–Si10_Å": 3.08, "bonded": "Ti to 2 Si and 3 Ti; Cl to 1 Ti (×2); Cl to 2 Ti; Si to 1 Ti; I to 2 Ti"}, "after": {"eV_against_the_top_on_the_structures_mesh": -0.32, "parting_Ti1–Cl8_Å": 3.7, "forming_Cl8–Si10_Å": 2.36, "bonded": "Ti to 2 Si and 3 Ti; Cl to 1 Ti (×2); Cl to 2 Ti; Si to 1 Ti; I to 2 Ti"}}, "at_the_top": {"bonds_to_the_slab_Å": {"Ti1–Si(s)": [2.56, 2.63], "Ti1–Ti(s)": [3.02, 3.36, 3.41], "Cl6–Ti(s)": [2.41], "Cl7–Ti(s)": [2.57], "Cl8–Ti(s)": [2.45, 2.6], "Si10–Ti(s)": [2.67], "I11–Ti(s)": [2.93, 3.11]}, "own_bonds_Å": {"Ti1–C2": 2.08, "Ti1–Cl6": 2.4, "Ti1–Cl7": 2.35, "Ti1–Cl8": 2.96, "I9–Si10": 2.52, "Si10–I11": 2.84, "Si10–I12": 2.5}, "bader_charge_e": -1.25, "bader_charges_e": {"Ti1": 1.54, "C2": -0.44, "Cl6": -0.65, "Cl7": -0.62, "Cl8": -0.66, "I9": -0.37, "Si10": 0.73, "I11": -0.39, "I12": -0.42}, "work_function_eV": {"clean": 4.38, "with_it": 4.97}, "d_band_centre_of_the_bonded_atoms_when_clean_eV": 1.09, "largest_move_of_a_slab_atom_Å": 0.28, "wavenumbers_cm-1": "23i 13 24 36 41 48 60 72 82 84 89 98 101 118 123 143 154 161 201 205 214 222 230 287 317 322 329 423 434 572 1092 1336 1365 2843 2948 3041", "structure_Å": "Ti1 0.00 0.00 1.78; C2 1.06 -1.22 3.09; H3 0.97 -2.32 3.11; H4 0.65 -0.80 4.03; H5 2.13 -0.95 3.01; Cl6 1.01 2.09 2.40; Cl7 -2.19 0.70 2.28; Cl8 -1.87 -2.30 1.71; I9 -2.97 -4.85 3.86; Si10 -4.58 -3.62 2.36; I11 -6.27 -5.89 2.23; I12 -5.67 -1.89 3.81; Si(s) -0.20 0.62 -0.70; Ti(s) 2.35 -0.37 -0.67; Ti(s) 1.31 2.57 0.05; Ti(s) -2.41 -0.57 0.05; Si(s) 0.51 -1.89 0.02; Ti(s) -1.35 -3.54 -0.52; Ti(s) -5.89 -3.96 0.06; Ti(s) -5.09 -6.81 -0.50"}}, "notes": ["SiClI3* has no energy, as it relaxed to SiCl* + 3 I*."], "run_times": ["a search for a fragment's poses with the learned potential PET-MAD (80 atoms): 1,080 s on 16 vCPUs (AMD EPYC).", "a search for a step's saddles with the learned potential PET-MAD (84 atoms): 4,031 s on 16 vCPUs (Intel Xeon).", "rev-vdW-DF2 search for a saddle and its ends in our DFT code, with the learned potential PET-MAD choosing the steps, 2 runs (84 atoms): 1,295 to 1,359 s each on 16 vCPUs (Intel Xeon).", "rev-vdW-DF2 relaxation of a slab in our DFT code (72 atoms): 31 s on 16 vCPUs (AMD EPYC).", "rev-vdW-DF2 single point on a slab in our DFT code, with a search for lower electronic states, 3 runs (72 to 84 atoms): 14 to 344 s each on 16 vCPUs (AMD EPYC).", "r²SCAN+rVV10 single point on a slab in our DFT code, with a search for lower electronic states, 2 runs (72 to 84 atoms): 104 to 235 s each on 16 vCPUs (AMD EPYC, Intel Xeon).", "optB88-vdW single point on a slab in our DFT code, with a search for lower electronic states, 2 runs (72 to 84 atoms): 31 to 59 s each on 16 vCPUs (AMD EPYC, Intel Xeon).", "RPBE single point on a slab in our DFT code, with a search for lower electronic states, 2 runs (72 to 84 atoms): 28 to 40 s each on 16 vCPUs (AMD EPYC, Intel Xeon).", "searches for saddles and their ends with a learned potential, and not DFT (84 atoms): 23 s on one shared H100.", "rev-vdW-DF2 force constants of an adsorbate by finite differences in our DFT code, 2 runs (84 atoms): 670 to 1,304 s each on 16 vCPUs (Intel Xeon)."]}